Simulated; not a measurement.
{"formula": "V2MoCr", "space_group": "R-3m", "property": "electric field gradients and quadrupole couplings", "method": {"name": "r²SCAN", "program": "dft", "known_error": "In our tests on 74 crystals, none a known magnet or with a U, 83 quadrupole couplings lay typically 10% from the measured ones, but small ones can be far off, and in four salts with nearly degenerate d orbitals Fe's Mössbauer splittings were mostly 1.6 to 3 times too large."}, "notes": ["The gradients are for atoms at rest. Vzz is the tensor's principal value of largest size. A coupling is the size of eQVzz/h, for the isotope's tabulated quadrupole moment Q (Stone, IAEA, INDC(NDS)-0833, 2021).", "The gradients are those of the magnetic state, whose order, uneven filling of the orbitals or slight distortion can give a site a gradient or an asymmetry that the structure's symmetry forbids. Where it makes a site's atoms differ, the largest is given. An NQR line leaves out the hyperfine field of that order, which would split it.", "The remaining notes are on the crystal's structure and ground state.", "r²SCAN puts the magnetic metals Cr, Fe and Co too low in energy beside many of their compounds, so one that has been made can seem unstable, most of all where that element is among its competing phases.", "r²SCAN can give a metal moments that are too large, or that the real one lacks, and can choose the wrong order."], "caution": "Some of these results are doubtful; see the notes after them.", "structure": {"cell": {"a": 4.18, "c": 10.752}, "sites": [["V", "6c", 0, 0, 0.2499], ["Mo", "3a", 0, 0, 0], ["Cr", "3b", 0, 0, 0.5]], "relaxed_in": "r²SCAN", "starting_structure": "a calculated one from the Alexandria database"}, "values": {"sites": {"V": {"Vzz_1e21_V_per_m2": 0.18, "asymmetry": 0.0, "Vzz_axis": "along c (along its bonds to Cr and Mo)", "isotope": "51V", "quadrupole_coupling_size_MHz": 0.228, "highest_NQR_line_MHz": 0.049}, "Mo": {"Vzz_1e21_V_per_m2": -2.65, "asymmetry": 0.0, "isotope": "95Mo", "quadrupole_coupling_size_MHz": 1.41, "highest_NQR_line_MHz": 0.423}, "Cr": {"Vzz_1e21_V_per_m2": 0.21, "asymmetry": 0.0, "isotope": "53Cr", "quadrupole_coupling_size_MHz": 0.746, "highest_NQR_line_MHz": 0.373}}}, "ground_state": {"method": "r²SCAN", "program": "dft", "energy_above_hull_meV_per_atom": 61, "magnetic_order": "antiferromagnetic"}, "notes_on_the_results": {"notes": ["By Löwdin's projections, V's d orbitals hold 3.92 electrons, and dxy + dx²−y² − (dxz + dyz)/2 − dz² is +0.08, with z along the axis of Vzz. These counts move charge from anions to cations, so they compare only between sites with like neighbours, and to about 0.03 electron. A positive imbalance makes Vzz more positive, but uneven p orbitals, which aren't counted, often outweigh it.", "At Mo and Cr, a coarser mesh of k-points may change the gradient by up to a quarter, or by 0.04 × 10²¹ V/m² where it is small.", "The remaining notes are on the crystal's structure and ground state.", "The crystal's relaxation began in space group Fm-3m with 4 atoms in the primitive cell, and didn't keep that symmetry."]}, "run_times": {"this_property": ["r²SCAN single point with electric field gradients, 2 runs (8 atoms, spin-polarised): 44 s (2,025 k-points) and 1.8 min (4,000 k-points) on 16 vCPUs (AMD EPYC).", "r²SCAN single point (8 atoms, 864 k-points, spin-polarised): 99 s on 4 vCPUs (AMD EPYC).", "Together these used 47 vCPU-minutes."]}}